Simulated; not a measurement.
{"formula": "MgCd2Te3", "space_group": "Cc", "property": "a calculation that gave no result", "of": {"calculation": "a switching path"}, "method": {"name": "a switching path, for the crystal as relaxed in r²SCAN+rVV10", "program": "The DFT code for the ground state"}, "notes": ["The remaining notes are on the crystal's structure and ground state.", "The gap in r²SCAN+rVV10 is typically 20 to 30% too narrow, by our tests.", "With spin–orbit coupling a gap in r²SCAN+rVV10 is usually too narrow, so it needn't be nearer the real one than the gap without."], "structure": {"cell": {"a": 7.946, "b": 13.766, "c": 7.953, "beta": 109.47}, "sites": [["Mg", "4a", 0, 0.0829, 0], ["Cd", "4a", 0.0007, 0.2493, 0.5018], ["Cd", "4a", 0.0013, 0.4166, 0.0012], ["Te", "4a", 0.3715, 0.0836, 0.1244], ["Te", "4a", 0.3776, 0.2522, 0.6251], ["Te", "4a", 0.3784, 0.4189, 0.1291]], "relaxed_in": "r²SCAN+rVV10", "starting_structure": "a calculated one from the Alexandria database"}, "ground_state": {"method": "r²SCAN+rVV10", "program": "dft", "energy_above_hull_meV_per_atom": 2, "magnetic_order": "none"}, "notes_on_the_results": {"notes": ["The polarisation would be the change from a reference, a non-polar structure halfway to the reversed crystal, and each one that DFT was given couldn't be relaxed, or changed too far as it relaxed. The search found only far references, which take a large shear, or a shift of over 1.2 Å for some atom or 0.56 Å as a root mean square. A real crystal may well not switch by so long a route. Of five far references that were found, DFT was given only the nearest two."]}, "run_times": {"this_calculation": ["The learned potential PET-OMat, screening of polarisation-switching paths (12 atoms, 5 paths): 20 s on 4 vCPUs (AMD EPYC).", "r²SCAN+rVV10 relaxation, 7 runs (12 atoms): from 16 s (63 k-points, 5 steps) to 42 s (7×7×7 k-mesh, 3 steps) on 16 vCPUs (AMD EPYC), summing to 2.8 min.", "r²SCAN+rVV10 single point (12 atoms, 256 k-points): 16 s on 16 vCPUs (AMD EPYC).", "Together these used 50 vCPU-minutes."]}}